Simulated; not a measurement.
{"material": "amorphous Hf₀.₅La₀.₅O₁.₅N₀.₁₇ on 4H-SiC", "family": "amorphous insulators on GaN and silicon carbide", "design": {"channel": "4H-SiC", "host": "La", "guest": "Hf", "share": 0.5, "nitrogen": 0.1}, "what": "one periodic stack of amorphous Hf₀.₅La₀.₅O₁.₅N₀.₁₇ and 4H-SiC(0001), with two interfaces", "formula": "Hf17La17C120H24N7O61Si120", "method": "Quenched from the melt with the learned potential PET-MAD, and partly relaxed in r²SCAN with the channel's inner planes held. The barriers use this stack's line-up, HSE06 edges for the channel, and dielectric-dependent PBE0 edges for the vibrating glass. The channel is two mirrored halves, whose backs are capped with hydrogen and face each other across a gap.", "check_against_measurements": {"summary": "Barriers for holes were compared with 18 photoemission values from three groups, mostly of simple oxides on GaN. A change of insulator within one group's values was 0.63 eV off, against 1.03 eV for predicting no change, but among the metal oxides alone it was hardly better than predicting no change. Barriers for electrons failed the same check (1.6 eV off, no better than no change), and oxynitrides, the interface's own dipole and the other properties are unchecked.", "properties": {"barrier for holes": {"bar": "missed, with an error in a change of 0.63 eV, where 0.5 was allowed and predicting no change gives 1.03", "least_change_taken_as_resolved": "0.65 eV"}}, "failed": {"barrier for electrons": "an error in a change of 1.63 eV, against a bar of 0.50 and 1.60 for predicting no change"}}, "known_limit": "Against 12 measured cases on GaN and SiC, ten of this method's conduction edges were within about 0.8 eV, as often high as low. MgO's was about 3 eV too low, and that of an oxide of Al and Ti 1.5 eV too high. So a change in the barrier for electrons between insulators was no better than predicting none.", "caveats": ["By our own rule, a cell is partly crystallised if its cations' strongest Bragg peak is over half a perfect crystal's. Glassy ones have 0.15 to 0.4 of it, and some lie between.", "The hybrid's gaps of these glasses can miss those of real films by about 2 eV either way. Silica's is 9.9 eV against a measured 8.9 (Afanas'ev and Stesmans, 2000), and MgO's barriers on GaN are 2.3 eV for holes and 0.1 for electrons, against a measured 1.2 and 2.8 (Supardan and colleagues, 2019)."], "against_photoemission": "This very pair wasn't compared. In the check's Al₂Hf₂O₇ on 4H-SiC, the insulator's conduction edge over the channel's valence edge is 0.24 eV below one group's measured value, and the barrier for holes is 1.01 eV above one group's measured value. In the check's HfO₂ on 4H-SiC, the insulator's conduction edge over the channel's valence edge is 0.23 eV above one group's measured value, and the barrier for holes is 0.57 eV above one group's measured value. Nitrogen moves the valence edge, and this design may miss by another amount.", "quench_ps": 13.8, "partly_crystallised": false, "strongest_bragg_peak_of_the_cations": 0.369, "barriers_ev": {"electrons": 0.333, "holes": 1.449}, "r2scan_gap_at_one_k_point_ev": 2.613, "largest_force_left_ev_angstrom": 0.047, "structure_from_learned_potential": {"lattice_angstrom": [[9.228, 5.328, 0.0], [-9.228, 5.328, 0.0], [0.0, 0.0, 45.184]], "sites_fractional": [["Si", 0.9965, 0.4992, 0.6059], ["Si", 0.166, 0.8342, 0.6081], ["Si", 1.0, 0.9966, 0.6052], ["Si", 0.1667, 0.3292, 0.6052], ["Si", 0.3314, 0.6641, 0.607], ["Si", 0.3338, 0.1655, 0.6083], ["Si", 0.4982, 0.4995, 0.6069], ["Si", 0.6661, 0.8332, 0.6067], ["Si", 0.4986, 0.9985, 0.6067], ["Si", 0.6641, 0.3338, 0.6067], ["Si", 0.8339, 0.6666, 0.6075], ["Si", 0.8326, 0.1663, 0.6051], ["C", 0.1658, 0.6662, 0.5936], ["C", 0.3337, 0.9993, 0.5932], ["C", 0.167, 0.1631, 0.5925], ["C", 0.3325, 0.4997, 0.5926], ["C", 0.4986, 0.8319, 0.5933], ["C", 0.4982, 0.3331, 0.5928], ["C", 0.6662, 0.667, 0.5936], ["C", 0.8327, 0.9991, 0.5925], ["C", 0.6648, 0.1659, 0.5929], ["C", 0.8308, 0.499, 0.5924], ["C", 0.9998, 0.8312, 0.5923], ["C", 0.9993, 0.3328, 0.5924], ["Si", 0.1666, 0.6669, 0.5512], ["Si", 0.3333, 0.0, 0.5513], ["Si", 0.1672, 0.1657, 0.5508], ["Si", 0.3334, 0.5002, 0.5508], ["Si", 0.4994, 0.8329, 0.551], ["Si", 0.4996, 0.3332, 0.5511], ["Si", 0.6667, 0.6666, 0.5513], ["Si", 0.8331, 0.9996, 0.5506], ["Si", 0.6659, 0.1666, 0.5508], ["Si", 0.8327, 0.5, 0.5508], ["Si", 0.0002, 0.8328, 0.5508], ["Si", 0.9997, 0.3333, 0.5506], ["C", 0.1667, 0.5, 0.537], ["C", 0.3333, 0.8333, 0.537], ["C", 0.1667, 1.0, 0.537], ["C", 0.3333, 0.3333, 0.537], ["C", 0.5, 0.6667, 0.537], ["C", 0.5, 0.1667, 0.537], ["C", 0.6667, 0.5, 0.537], ["C", 0.8333, 0.8333, 0.537], ["C", 0.6667, 1.0, 0.537], ["C", 0.8333, 0.3333, 0.537], ["C", 0.0, 0.6667, 0.537], ["C", 0.0, 0.1667, 0.537], ["Si", 0.1667, 0.5, 0.495], ["Si", 0.3333, 0.8333, 0.495], ["Si", 0.1667, 1.0, 0.495], ["Si", 0.3333, 0.3333, 0.495], ["Si", 0.5, 0.6667, 0.495], ["Si", 0.5, 0.1667, 0.495], ["Si", 0.6667, 0.5, 0.495], ["Si", 0.8333, 0.8333, 0.495], ["Si", 0.6667, 1.0, 0.495], ["Si", 0.8333, 0.3333, 0.495], ["Si", 0.0, 0.6667, 0.495], ["Si", 0.0, 0.1667, 0.495], ["C", 0.1667, 0.6667, 0.4811], ["C", 0.3333, 0.0, 0.4811], ["C", 0.1667, 0.1667, 0.4811], ["C", 0.3333, 0.5, 0.4811], ["C", 0.5, 0.8333, 0.4811], ["C", 0.5, 0.3333, 0.4811], ["C", 0.6667, 0.6667, 0.4811], ["C", 0.8333, 0.0, 0.4811], ["C", 0.6667, 0.1667, 0.4811], ["C", 0.8333, 0.5, 0.4811], ["C", 0.0, 0.8333, 0.4811], ["C", 0.0, 0.3333, 0.4811], ["Si", 0.1667, 0.6667, 0.4393], ["Si", 0.3333, 0.0, 0.4393], ["Si", 0.1667, 0.1667, 0.4393], ["Si", 0.3333, 0.5, 0.4393], ["Si", 0.5, 0.8333, 0.4393], ["Si", 0.5, 0.3333, 0.4393], ["Si", 0.6667, 0.6667, 0.4393], ["Si", 0.8333, 0.0, 0.4393], ["Si", 0.6667, 0.1667, 0.4393], ["Si", 0.8333, 0.5, 0.4393], ["Si", 0.0, 0.8333, 0.4393], ["Si", 0.0, 0.3333, 0.4393], ["C", 1.0, 0.5, 0.4255], ["C", 0.1667, 0.8333, 0.4255], ["C", 0.0, 0.0, 0.4255], ["C", 0.1667, 0.3333, 0.4255], ["C", 0.3333, 0.6667, 0.4255], ["C", 0.3333, 0.1667, 0.4255], ["C", 0.5, 0.5, 0.4255], ["C", 0.6667, 0.8333, 0.4255], ["C", 0.5, 1.0, 0.4255], ["C", 0.6667, 0.3333, 0.4255], ["C", 0.8333, 0.6667, 0.4255], ["C", 0.8333, 0.1667, 0.4255], ["Si", 1.0, 0.5, 0.3836], ["Si", 0.1667, 0.8333, 0.3836], ["Si", 0.0, 0.0, 0.3836], ["Si", 0.1667, 0.3333, 0.3836], ["Si", 0.3333, 0.6667, 0.3836], ["Si", 0.3333, 0.1667, 0.3836], ["Si", 0.5, 0.5, 0.3836], ["Si", 0.6667, 0.8333, 0.3836], ["Si", 0.5, 1.0, 0.3836], ["Si", 0.6667, 0.3333, 0.3836], ["Si", 0.8333, 0.6667, 0.3836], ["Si", 0.8333, 0.1667, 0.3836], ["C", 0.1667, 0.6667, 0.3696], ["C", 0.3333, 0.0, 0.3696], ["C", 0.1667, 0.1667, 0.3696], ["C", 0.3333, 0.5, 0.3696], ["C", 0.5, 0.8333, 0.3696], ["C", 0.5, 0.3333, 0.3696], ["C", 0.6667, 0.6667, 0.3696], ["C", 0.8333, 0.0, 0.3696], ["C", 0.6667, 0.1667, 0.3696], ["C", 0.8333, 0.5, 0.3696], ["C", 0.0, 0.8333, 0.3696], ["C", 0.0, 0.3333, 0.3696], ["H", 0.1667, 0.6667, 0.346], ["H", 0.3333, 0.0, 0.346], ["H", 0.1667, 0.1667, 0.346], ["H", 0.3333, 0.5, 0.346], ["H", 0.5, 0.8333, 0.346], ["H", 0.5, 0.3333, 0.346], ["H", 0.6667, 0.6667, 0.346], ["H", 0.8333, 0.0, 0.346], ["H", 0.6667, 0.1667, 0.346], ["H", 0.8333, 0.5, 0.346], ["H", 0.0, 0.8333, 0.346], ["H", 0.0, 0.3333, 0.346], ["Si", 0.0013, 0.5026, 0.9997], ["Si", 0.1674, 0.8363, 0.0004], ["Si", 0.0002, 0.0023, 0.9998], ["Si", 0.1689, 0.3357, 0.9997], ["Si", 0.3312, 0.6659, 0.0012], ["Si", 0.3362, 0.1724, 0.999], ["Si", 0.5016, 0.5036, 0.0006], ["Si", 0.6677, 0.8346, 0.0005], ["Si", 0.4975, 0.9982, 0.9976], ["Si", 0.6673, 0.3388, 0.0001], ["Si", 0.8365, 0.669, 0.9998], ["Si", 0.8373, 0.1693, 0.0014], ["C", 0.1657, 0.6687, 0.0144], ["C", 0.3351, 0.0037, 0.0128], ["C", 0.1674, 0.1682, 0.0134], ["C", 0.3333, 0.5, 0.0144], ["C", 0.5005, 0.835, 0.0135], ["C", 0.5011, 0.3361, 0.0141], ["C", 0.6697, 0.6689, 0.0138], ["C", 0.8343, 0.0018, 0.0142], ["C", 0.667, 0.168, 0.0125], ["C", 0.8347, 0.5024, 0.0138], ["C", 0.0005, 0.8363, 0.0139], ["C", 0.0028, 0.3365, 0.0136], ["Si", 0.1663, 0.667, 0.0559], ["Si", 0.3339, 0.0008, 0.0552], ["Si", 0.1669, 0.1668, 0.0555], ["Si", 0.3331, 0.4996, 0.0559], ["Si", 0.5001, 0.834, 0.0555], ["Si", 0.5, 0.3336, 0.0558], ["Si", 0.6672, 0.6669, 0.0557], ["Si", 0.8335, 0.0002, 0.056], ["Si", 0.6662, 0.1665, 0.0552], ["Si", 0.8335, 0.5006, 0.0557], ["Si", 0.0, 0.8339, 0.0557], ["Si", 0.0008, 0.3342, 0.0558], ["C", 0.1667, 0.5, 0.0695], ["C", 0.3333, 0.8333, 0.0695], ["C", 0.1667, 1.0, 0.0695], ["C", 0.3333, 0.3333, 0.0695], ["C", 0.5, 0.6667, 0.0695], ["C", 0.5, 0.1667, 0.0695], ["C", 0.6667, 0.5, 0.0695], ["C", 0.8333, 0.8333, 0.0695], ["C", 0.6667, 1.0, 0.0695], ["C", 0.8333, 0.3333, 0.0695], ["C", 0.0, 0.6667, 0.0695], ["C", 0.0, 0.1667, 0.0695], ["Si", 0.1667, 0.5, 0.1114], ["Si", 0.3333, 0.8333, 0.1114], ["Si", 0.1667, 1.0, 0.1114], ["Si", 0.3333, 0.3333, 0.1114], ["Si", 0.5, 0.6667, 0.1114], ["Si", 0.5, 0.1667, 0.1114], ["Si", 0.6667, 0.5, 0.1114], ["Si", 0.8333, 0.8333, 0.1114], ["Si", 0.6667, 1.0, 0.1114], ["Si", 0.8333, 0.3333, 0.1114], ["Si", 0.0, 0.6667, 0.1114], ["Si", 0.0, 0.1667, 0.1114], ["C", 0.1667, 0.6667, 0.1254], ["C", 0.3333, 0.0, 0.1254], ["C", 0.1667, 0.1667, 0.1254], ["C", 0.3333, 0.5, 0.1254], ["C", 0.5, 0.8333, 0.1254], ["C", 0.5, 0.3333, 0.1254], ["C", 0.6667, 0.6667, 0.1254], ["C", 0.8333, 0.0, 0.1254], ["C", 0.6667, 0.1667, 0.1254], ["C", 0.8333, 0.5, 0.1254], ["C", 0.0, 0.8333, 0.1254], ["C", 0.0, 0.3333, 0.1254], ["Si", 0.1667, 0.6667, 0.1672], ["Si", 0.3333, 0.0, 0.1672], ["Si", 0.1667, 0.1667, 0.1672], ["Si", 0.3333, 0.5, 0.1672], ["Si", 0.5, 0.8333, 0.1672], ["Si", 0.5, 0.3333, 0.1672], ["Si", 0.6667, 0.6667, 0.1672], ["Si", 0.8333, 0.0, 0.1672], ["Si", 0.6667, 0.1667, 0.1672], ["Si", 0.8333, 0.5, 0.1672], ["Si", 0.0, 0.8333, 0.1672], ["Si", 0.0, 0.3333, 0.1672], ["C", 1.0, 0.5, 0.181], ["C", 0.1667, 0.8333, 0.181], ["C", 0.0, 0.0, 0.181], ["C", 0.1667, 0.3333, 0.181], ["C", 0.3333, 0.6667, 0.181], ["C", 0.3333, 0.1667, 0.181], ["C", 0.5, 0.5, 0.181], ["C", 0.6667, 0.8333, 0.181], ["C", 0.5, 1.0, 0.181], ["C", 0.6667, 0.3333, 0.181], ["C", 0.8333, 0.6667, 0.181], ["C", 0.8333, 0.1667, 0.181], ["Si", 1.0, 0.5, 0.2229], ["Si", 0.1667, 0.8333, 0.2229], ["Si", 0.0, 0.0, 0.2229], ["Si", 0.1667, 0.3333, 0.2229], ["Si", 0.3333, 0.6667, 0.2229], ["Si", 0.3333, 0.1667, 0.2229], ["Si", 0.5, 0.5, 0.2229], ["Si", 0.6667, 0.8333, 0.2229], ["Si", 0.5, 1.0, 0.2229], ["Si", 0.6667, 0.3333, 0.2229], ["Si", 0.8333, 0.6667, 0.2229], ["Si", 0.8333, 0.1667, 0.2229], ["C", 0.1667, 0.6667, 0.2369], ["C", 0.3333, 0.0, 0.2369], ["C", 0.1667, 0.1667, 0.2369], ["C", 0.3333, 0.5, 0.2369], ["C", 0.5, 0.8333, 0.2369], ["C", 0.5, 0.3333, 0.2369], ["C", 0.6667, 0.6667, 0.2369], ["C", 0.8333, 0.0, 0.2369], ["C", 0.6667, 0.1667, 0.2369], ["C", 0.8333, 0.5, 0.2369], ["C", 0.0, 0.8333, 0.2369], ["C", 0.0, 0.3333, 0.2369], ["H", 0.1667, 0.6667, 0.2605], ["H", 0.3333, 0.0, 0.2605], ["H", 0.1667, 0.1667, 0.2605], ["H", 0.3333, 0.5, 0.2605], ["H", 0.5, 0.8333, 0.2605], ["H", 0.5, 0.3333, 0.2605], ["H", 0.6667, 0.6667, 0.2605], ["H", 0.8333, 0.0, 0.2605], ["H", 0.6667, 0.1667, 0.2605], ["H", 0.8333, 0.5, 0.2605], ["H", 0.0, 0.8333, 0.2605], ["H", 0.0, 0.3333, 0.2605], ["O", 0.9833, 0.2798, 0.8989], ["O", 0.4982, 0.5039, 0.9647], ["O", 0.8352, 0.9989, 0.9134], ["O", 0.8251, 0.1581, 0.6422], ["La", 0.5733, 0.2611, 0.8071], ["O", 0.4679, 0.3621, 0.8377], ["O", 0.9874, 0.0033, 0.9632], ["Hf", 0.4896, 0.8, 0.6737], ["O", 0.6387, 0.2781, 0.7549], ["O", 0.0071, 0.5136, 0.7561], ["La", 0.7772, 0.084, 0.8692], ["O", 0.504, 0.996, 0.6446], ["O", 0.6567, 0.1796, 0.9017], ["O", 0.1664, 0.322, 0.6408], ["La", 0.0292, 0.7755, 0.8613], ["O", 0.5549, 0.8475, 0.8597], ["O", 0.1611, 0.6686, 0.8426], ["Hf", 0.9841, 0.1012, 0.7989], ["O", 0.1791, 0.1822, 0.9153], ["O", 0.6593, 0.6906, 0.9105], ["N", 0.7134, 0.6126, 0.7592], ["La", 0.2263, 0.2069, 0.8622], ["O", 0.2167, 0.7399, 0.913], ["O", 0.3451, 0.5233, 0.9099], ["O", 0.9989, 0.5079, 0.9635], ["O", 0.8485, 0.3315, 0.6923], ["N", 0.3438, 0.1688, 0.6461], ["O", 0.9108, 0.2341, 0.792], ["O", 0.9346, 0.5538, 0.8972], ["O", 0.9819, 0.6623, 0.6983], ["Hf", 0.6727, 0.1762, 0.6707], ["O", 0.763, 0.6401, 0.8488], ["O", 0.365, 0.8509, 0.6982], ["O", 0.5152, 0.8411, 0.7605], ["O", 0.4387, 0.3594, 0.7744], ["Hf", 0.5777, 0.4154, 0.74], ["O", 0.6756, 0.9972, 0.6935], ["O", 0.337, 0.6633, 0.6442], ["N", 0.8448, 0.6676, 0.6451], ["La", 0.286, 0.6302, 0.7419], ["La", 0.2746, 0.0087, 0.924], ["La", 0.6949, 0.4074, 0.8807], ["La", 0.1313, 0.4416, 0.6737], ["O", 0.6661, 0.8463, 0.6438], ["La", 0.4132, 0.799, 0.8153], ["O", 0.4667, 0.0262, 0.8002], ["O", 0.3238, 0.6583, 0.9658], ["O", 0.2638, 0.5488, 0.7902], ["Hf", 0.1612, 0.1732, 0.7179], ["O", 0.156, 0.3901, 0.7247], ["N", 0.1692, 0.9927, 0.7033], ["O", 0.0098, 0.174, 0.6918], ["Hf", 0.3626, 0.3713, 0.9345], ["O", 0.7735, 0.3324, 0.84], ["O", 0.1918, 0.2221, 0.8089], ["O", 0.3402, 0.1889, 0.9627], ["O", 0.0314, 0.1077, 0.753], ["Hf", 0.8233, 0.8212, 0.9346], ["O", 0.9455, 0.6793, 0.8025], ["La", 0.5352, 0.6127, 0.8668], ["O", 0.1608, 0.8364, 0.9642], ["La", 0.0077, 0.492, 0.8081], ["Hf", 0.0262, 0.6655, 0.9357], ["O", 0.3808, 0.322, 0.711], ["O", 0.543, 0.6387, 0.8122], ["O", 0.8308, 0.8864, 0.7901], ["Hf", 0.6739, 0.178, 0.9447], ["Hf", 0.4844, 0.3455, 0.6699], ["O", 0.6688, 0.3406, 0.9635], ["La", 0.4457, 0.0068, 0.7453], ["N", 0.1685, 0.8482, 0.6456], ["Hf", 0.3187, 0.9983, 0.6732], ["La", 0.1494, 0.5181, 0.8843], ["La", 0.004, 0.7334, 0.7486], ["Hf", 0.0047, 0.1756, 0.9334], ["O", 0.9881, 0.4933, 0.6424], ["O", 0.6747, 0.8319, 0.9643], ["O", 0.852, 0.6779, 0.963], ["La", 0.9137, 0.2814, 0.7397], ["O", 0.1663, 0.3273, 0.9628], ["O", 0.9854, 0.9844, 0.642], ["O", 0.4923, 0.4956, 0.6433], ["O", 0.2262, 0.9973, 0.8718], ["O", 0.9563, 0.066, 0.8436], ["Hf", 0.8343, 0.5078, 0.6707], ["La", 0.6955, 0.8129, 0.7386], ["O", 0.6648, 0.4691, 0.6981], ["O", 0.4636, 0.3329, 0.9021], ["Hf", 0.7552, 0.6849, 0.8034], ["O", 0.2804, 0.4615, 0.848], ["N", 0.6629, 0.3328, 0.6453], ["La", 0.4702, 0.7717, 0.9307], ["O", 0.9987, 0.8272, 0.9142], ["O", 0.236, 0.8085, 0.7607], ["O", 0.8533, 0.8656, 0.6972], ["Hf", 0.0012, 0.8288, 0.672], ["O", 0.4892, 0.678, 0.7058], ["Hf", 0.357, 0.4344, 0.8062], ["O", 0.5105, 0.1574, 0.6956], ["O", 0.8469, 0.1755, 0.9639], ["N", 0.4992, 0.0, 0.959], ["Hf", 0.8498, 0.0097, 0.6697]]}, "structure_after_r2scan": {"lattice_angstrom": [[9.228, 5.328, 0.0], [-9.228, 5.328, 0.0], [0.0, 0.0, 45.184]], "sites_fractional": [["Si", 0.9965, 0.4982, 0.6058], ["Si", 0.1657, 0.8335, 0.608], ["Si", 0.9991, 0.9956, 0.6051], ["Si", 0.1665, 0.3283, 0.6052], ["Si", 0.3309, 0.6628, 0.6068], ["Si", 0.3335, 0.1646, 0.6083], ["Si", 0.4978, 0.4985, 0.6067], ["Si", 0.6655, 0.8319, 0.6066], ["Si", 0.4979, 0.9969, 0.6066], ["Si", 0.664, 0.3328, 0.6068], ["Si", 0.8339, 0.6654, 0.6075], ["Si", 0.8323, 0.1651, 0.6051], ["C", 0.1656, 0.6654, 0.5935], ["C", 0.3336, 0.9986, 0.5931], ["C", 0.1663, 0.1621, 0.5925], ["C", 0.3322, 0.4985, 0.5925], ["C", 0.4982, 0.8307, 0.5932], ["C", 0.4982, 0.3324, 0.5928], ["C", 0.6659, 0.666, 0.5936], ["C", 0.8323, 0.9982, 0.5924], ["C", 0.6646, 0.1647, 0.593], ["C", 0.8309, 0.498, 0.5923], ["C", 0.9994, 0.8308, 0.5922], ["C", 0.9992, 0.3318, 0.5925], ["Si", 0.1665, 0.6668, 0.5512], ["Si", 0.3333, 0.9999, 0.5513], ["Si", 0.1671, 0.1655, 0.5508], ["Si", 0.3333, 0.4999, 0.5508], ["Si", 0.4993, 0.8326, 0.551], ["Si", 0.4996, 0.333, 0.5511], ["Si", 0.6667, 0.6665, 0.5513], ["Si", 0.833, 0.9994, 0.5506], ["Si", 0.6658, 0.1664, 0.5509], ["Si", 0.8326, 0.4997, 0.5508], ["Si", 0.0001, 0.8326, 0.5508], ["Si", 0.9997, 0.3331, 0.5506], ["C", 0.1667, 0.5, 0.537], ["C", 0.3333, 0.8333, 0.537], ["C", 0.1667, 1.0, 0.537], ["C", 0.3333, 0.3333, 0.537], ["C", 0.5, 0.6667, 0.537], ["C", 0.5, 0.1667, 0.537], ["C", 0.6667, 0.5, 0.537], ["C", 0.8333, 0.8333, 0.537], ["C", 0.6667, 1.0, 0.537], ["C", 0.8333, 0.3333, 0.537], ["C", 0.0, 0.6667, 0.537], ["C", 0.0, 0.1667, 0.537], ["Si", 0.1667, 0.5, 0.495], ["Si", 0.3333, 0.8333, 0.495], ["Si", 0.1667, 1.0, 0.495], ["Si", 0.3333, 0.3333, 0.495], ["Si", 0.5, 0.6667, 0.495], ["Si", 0.5, 0.1667, 0.495], ["Si", 0.6667, 0.5, 0.495], ["Si", 0.8333, 0.8333, 0.495], ["Si", 0.6667, 1.0, 0.495], ["Si", 0.8333, 0.3333, 0.495], ["Si", 0.0, 0.6667, 0.495], ["Si", 0.0, 0.1667, 0.495], ["C", 0.1667, 0.6667, 0.4811], ["C", 0.3333, 0.0, 0.4811], ["C", 0.1667, 0.1667, 0.4811], ["C", 0.3333, 0.5, 0.4811], ["C", 0.5, 0.8333, 0.4811], ["C", 0.5, 0.3333, 0.4811], ["C", 0.6667, 0.6667, 0.4811], ["C", 0.8333, 0.0, 0.4811], ["C", 0.6667, 0.1667, 0.4811], ["C", 0.8333, 0.5, 0.4811], ["C", 0.0, 0.8333, 0.4811], ["C", 0.0, 0.3333, 0.4811], ["Si", 0.1667, 0.6667, 0.4393], ["Si", 0.3333, 0.0, 0.4393], ["Si", 0.1667, 0.1667, 0.4393], ["Si", 0.3333, 0.5, 0.4393], ["Si", 0.5, 0.8333, 0.4393], ["Si", 0.5, 0.3333, 0.4393], ["Si", 0.6667, 0.6667, 0.4393], ["Si", 0.8333, 0.0, 0.4393], ["Si", 0.6667, 0.1667, 0.4393], ["Si", 0.8333, 0.5, 0.4393], ["Si", 0.0, 0.8333, 0.4393], ["Si", 0.0, 0.3333, 0.4393], ["C", 1.0, 0.5, 0.4255], ["C", 0.1667, 0.8333, 0.4255], ["C", 0.0, 0.0, 0.4255], ["C", 0.1667, 0.3333, 0.4255], ["C", 0.3333, 0.6667, 0.4255], ["C", 0.3333, 0.1667, 0.4255], ["C", 0.5, 0.5, 0.4255], ["C", 0.6667, 0.8333, 0.4255], ["C", 0.5, 1.0, 0.4255], ["C", 0.6667, 0.3333, 0.4255], ["C", 0.8333, 0.6667, 0.4255], ["C", 0.8333, 0.1667, 0.4255], ["Si", 1.0, 0.5, 0.3836], ["Si", 0.1667, 0.8333, 0.3836], ["Si", 0.0, 0.0, 0.3836], ["Si", 0.1667, 0.3333, 0.3836], ["Si", 0.3333, 0.6667, 0.3836], ["Si", 0.3333, 0.1667, 0.3836], ["Si", 0.5, 0.5, 0.3836], ["Si", 0.6667, 0.8333, 0.3836], ["Si", 0.5, 1.0, 0.3836], ["Si", 0.6667, 0.3333, 0.3836], ["Si", 0.8333, 0.6667, 0.3836], ["Si", 0.8333, 0.1667, 0.3836], ["C", 0.1667, 0.6667, 0.3696], ["C", 0.3333, 0.0, 0.3696], ["C", 0.1667, 0.1667, 0.3696], ["C", 0.3333, 0.5, 0.3696], ["C", 0.5, 0.8333, 0.3696], ["C", 0.5, 0.3333, 0.3696], ["C", 0.6667, 0.6667, 0.3696], ["C", 0.8333, 0.0, 0.3696], ["C", 0.6667, 0.1667, 0.3696], ["C", 0.8333, 0.5, 0.3696], ["C", 0.0, 0.8333, 0.3696], ["C", 0.0, 0.3333, 0.3696], ["H", 0.1667, 0.6667, 0.346], ["H", 0.3333, 0.0, 0.346], ["H", 0.1667, 0.1667, 0.346], ["H", 0.3333, 0.5, 0.346], ["H", 0.5, 0.8333, 0.346], ["H", 0.5, 0.3333, 0.346], ["H", 0.6667, 0.6667, 0.346], ["H", 0.8333, 0.0, 0.346], ["H", 0.6667, 0.1667, 0.346], ["H", 0.8333, 0.5, 0.346], ["H", 0.0, 0.8333, 0.346], ["H", 0.0, 0.3333, 0.346], ["Si", 0.001, 0.5022, 0.9998], ["Si", 0.1664, 0.8354, 0.0005], ["Si", 0.9999, 0.0019, 0.9998], ["Si", 0.169, 0.3355, 0.9997], ["Si", 0.3307, 0.6651, 0.0011], ["Si", 0.3357, 0.1718, 0.999], ["Si", 0.5013, 0.5032, 0.0007], ["Si", 0.6673, 0.8341, 0.0008], ["Si", 0.4965, 0.9972, 0.9976], ["Si", 0.667, 0.3383, 0.0001], ["Si", 0.8355, 0.6683, 0.9999], ["Si", 0.8378, 0.1692, 0.0014], ["C", 0.1657, 0.6684, 0.0144], ["C", 0.3342, 0.003, 0.0128], ["C", 0.1673, 0.1679, 0.0133], ["C", 0.3333, 0.4998, 0.0144], ["C", 0.4999, 0.8341, 0.0135], ["C", 0.501, 0.3358, 0.014], ["C", 0.6691, 0.6683, 0.0139], ["C", 0.8341, 0.0017, 0.0143], ["C", 0.667, 0.1676, 0.0125], ["C", 0.8341, 0.5018, 0.0138], ["C", 0.0, 0.8358, 0.0139], ["C", 0.0029, 0.3364, 0.0137], ["Si", 0.1662, 0.6668, 0.0558], ["Si", 0.3337, 0.0006, 0.0551], ["Si", 0.1668, 0.1666, 0.0554], ["Si", 0.333, 0.4994, 0.0558], ["Si", 0.4999, 0.8338, 0.0554], ["Si", 0.5, 0.3335, 0.0556], ["Si", 0.6671, 0.6667, 0.0557], ["Si", 0.8335, 0.0001, 0.0559], ["Si", 0.6662, 0.1662, 0.0552], ["Si", 0.8334, 0.5005, 0.0556], ["Si", 0.9998, 0.8338, 0.0556], ["Si", 0.0009, 0.3342, 0.0557], ["C", 0.1667, 0.5, 0.0695], ["C", 0.3333, 0.8333, 0.0695], ["C", 0.1667, 1.0, 0.0695], ["C", 0.3333, 0.3333, 0.0695], ["C", 0.5, 0.6667, 0.0695], ["C", 0.5, 0.1667, 0.0695], ["C", 0.6667, 0.5, 0.0695], ["C", 0.8333, 0.8333, 0.0695], ["C", 0.6667, 1.0, 0.0695], ["C", 0.8333, 0.3333, 0.0695], ["C", 0.0, 0.6667, 0.0695], ["C", 0.0, 0.1667, 0.0695], ["Si", 0.1667, 0.5, 0.1114], ["Si", 0.3333, 0.8333, 0.1114], ["Si", 0.1667, 1.0, 0.1114], ["Si", 0.3333, 0.3333, 0.1114], ["Si", 0.5, 0.6667, 0.1114], ["Si", 0.5, 0.1667, 0.1114], ["Si", 0.6667, 0.5, 0.1114], ["Si", 0.8333, 0.8333, 0.1114], ["Si", 0.6667, 1.0, 0.1114], ["Si", 0.8333, 0.3333, 0.1114], ["Si", 0.0, 0.6667, 0.1114], ["Si", 0.0, 0.1667, 0.1114], ["C", 0.1667, 0.6667, 0.1254], ["C", 0.3333, 0.0, 0.1254], ["C", 0.1667, 0.1667, 0.1254], ["C", 0.3333, 0.5, 0.1254], ["C", 0.5, 0.8333, 0.1254], ["C", 0.5, 0.3333, 0.1254], ["C", 0.6667, 0.6667, 0.1254], ["C", 0.8333, 0.0, 0.1254], ["C", 0.6667, 0.1667, 0.1254], ["C", 0.8333, 0.5, 0.1254], ["C", 0.0, 0.8333, 0.1254], ["C", 0.0, 0.3333, 0.1254], ["Si", 0.1667, 0.6667, 0.1672], ["Si", 0.3333, 0.0, 0.1672], ["Si", 0.1667, 0.1667, 0.1672], ["Si", 0.3333, 0.5, 0.1672], ["Si", 0.5, 0.8333, 0.1672], ["Si", 0.5, 0.3333, 0.1672], ["Si", 0.6667, 0.6667, 0.1672], ["Si", 0.8333, 0.0, 0.1672], ["Si", 0.6667, 0.1667, 0.1672], ["Si", 0.8333, 0.5, 0.1672], ["Si", 0.0, 0.8333, 0.1672], ["Si", 0.0, 0.3333, 0.1672], ["C", 1.0, 0.5, 0.181], ["C", 0.1667, 0.8333, 0.181], ["C", 0.0, 0.0, 0.181], ["C", 0.1667, 0.3333, 0.181], ["C", 0.3333, 0.6667, 0.181], ["C", 0.3333, 0.1667, 0.181], ["C", 0.5, 0.5, 0.181], ["C", 0.6667, 0.8333, 0.181], ["C", 0.5, 1.0, 0.181], ["C", 0.6667, 0.3333, 0.181], ["C", 0.8333, 0.6667, 0.181], ["C", 0.8333, 0.1667, 0.181], ["Si", 1.0, 0.5, 0.2229], ["Si", 0.1667, 0.8333, 0.2229], ["Si", 0.0, 0.0, 0.2229], ["Si", 0.1667, 0.3333, 0.2229], ["Si", 0.3333, 0.6667, 0.2229], ["Si", 0.3333, 0.1667, 0.2229], ["Si", 0.5, 0.5, 0.2229], ["Si", 0.6667, 0.8333, 0.2229], ["Si", 0.5, 1.0, 0.2229], ["Si", 0.6667, 0.3333, 0.2229], ["Si", 0.8333, 0.6667, 0.2229], ["Si", 0.8333, 0.1667, 0.2229], ["C", 0.1667, 0.6667, 0.2369], ["C", 0.3333, 0.0, 0.2369], ["C", 0.1667, 0.1667, 0.2369], ["C", 0.3333, 0.5, 0.2369], ["C", 0.5, 0.8333, 0.2369], ["C", 0.5, 0.3333, 0.2369], ["C", 0.6667, 0.6667, 0.2369], ["C", 0.8333, 0.0, 0.2369], ["C", 0.6667, 0.1667, 0.2369], ["C", 0.8333, 0.5, 0.2369], ["C", 0.0, 0.8333, 0.2369], ["C", 0.0, 0.3333, 0.2369], ["H", 0.1667, 0.6667, 0.2605], ["H", 0.3333, 0.0, 0.2605], ["H", 0.1667, 0.1667, 0.2605], ["H", 0.3333, 0.5, 0.2605], ["H", 0.5, 0.8333, 0.2605], ["H", 0.5, 0.3333, 0.2605], ["H", 0.6667, 0.6667, 0.2605], ["H", 0.8333, 0.0, 0.2605], ["H", 0.6667, 0.1667, 0.2605], ["H", 0.8333, 0.5, 0.2605], ["H", 0.0, 0.8333, 0.2605], ["H", 0.0, 0.3333, 0.2605], ["O", 0.9887, 0.2793, 0.8983], ["O", 0.4985, 0.5038, 0.9647], ["O", 0.835, 0.001, 0.9141], ["O", 0.8245, 0.1562, 0.6421], ["La", 0.5751, 0.2521, 0.807], ["O", 0.4679, 0.3545, 0.8369], ["O", 0.9877, 0.0034, 0.9631], ["Hf", 0.4894, 0.7974, 0.6732], ["O", 0.6405, 0.2697, 0.7549], ["O", 0.0086, 0.5092, 0.756], ["La", 0.7734, 0.077, 0.8689], ["O", 0.503, 0.9931, 0.6444], ["O", 0.6525, 0.1715, 0.9023], ["O", 0.1673, 0.3206, 0.6409], ["La", 0.0292, 0.7712, 0.8614], ["O", 0.5542, 0.8426, 0.8594], ["O", 0.1616, 0.663, 0.8423], ["Hf", 0.983, 0.0958, 0.7982], ["O", 0.1808, 0.1808, 0.9155], ["O", 0.6557, 0.6997, 0.9109], ["N", 0.7116, 0.6033, 0.7593], ["La", 0.2175, 0.2027, 0.8623], ["O", 0.2131, 0.7395, 0.9128], ["O", 0.3449, 0.5223, 0.9102], ["O", 0.9977, 0.5069, 0.9636], ["O", 0.8464, 0.3279, 0.692], ["N", 0.3456, 0.167, 0.6461], ["O", 0.9072, 0.2263, 0.7913], ["O", 0.9322, 0.5494, 0.8975], ["O", 0.9802, 0.6597, 0.6981], ["Hf", 0.6702, 0.1721, 0.6704], ["O", 0.7631, 0.6334, 0.849], ["O", 0.3634, 0.846, 0.6978], ["O", 0.5169, 0.8334, 0.7602], ["O", 0.4372, 0.3509, 0.7738], ["Hf", 0.5778, 0.4057, 0.7396], ["O", 0.6746, 0.9946, 0.6936], ["O", 0.3356, 0.6611, 0.6439], ["N", 0.8442, 0.6649, 0.6451], ["La", 0.2865, 0.6254, 0.7418], ["La", 0.2712, 0.0044, 0.9241], ["La", 0.6955, 0.3976, 0.8804], ["La", 0.1305, 0.4408, 0.673], ["O", 0.6657, 0.845, 0.6435], ["La", 0.4128, 0.7909, 0.8153], ["O", 0.4684, 0.0181, 0.7998], ["O", 0.3225, 0.6561, 0.9657], ["O", 0.2643, 0.5399, 0.79], ["Hf", 0.1618, 0.1711, 0.7176], ["O", 0.1568, 0.3891, 0.7238], ["N", 0.1671, 0.9881, 0.7035], ["O", 0.0095, 0.1712, 0.6917], ["Hf", 0.364, 0.3706, 0.9347], ["O", 0.7715, 0.3159, 0.8406], ["O", 0.19, 0.2156, 0.8085], ["O", 0.3408, 0.188, 0.9626], ["O", 0.0312, 0.1063, 0.7526], ["Hf", 0.8221, 0.8225, 0.935], ["O", 0.942, 0.6674, 0.8025], ["La", 0.5348, 0.6046, 0.8671], ["O", 0.1582, 0.8338, 0.9642], ["La", 0.0109, 0.4847, 0.8075], ["Hf", 0.0216, 0.6633, 0.9361], ["O", 0.3805, 0.3187, 0.711], ["O", 0.5435, 0.6317, 0.8122], ["O", 0.8388, 0.8784, 0.7893], ["Hf", 0.6737, 0.1749, 0.9451], ["Hf", 0.4836, 0.3447, 0.6696], ["O", 0.6685, 0.3374, 0.9634], ["La", 0.4485, 0.0005, 0.745], ["N", 0.1682, 0.8475, 0.6456], ["Hf", 0.3171, 0.9951, 0.6733], ["La", 0.1512, 0.5192, 0.8847], ["La", 0.0047, 0.7297, 0.7487], ["Hf", 0.0067, 0.1768, 0.9336], ["O", 0.987, 0.4914, 0.6422], ["O", 0.6746, 0.8323, 0.9646], ["O", 0.8492, 0.6763, 0.963], ["La", 0.9138, 0.2758, 0.739], ["O", 0.1671, 0.3277, 0.9628], ["O", 0.9836, 0.9818, 0.6419], ["O", 0.4923, 0.4944, 0.6431], ["O", 0.2226, 0.9953, 0.8718], ["O", 0.9549, 0.0613, 0.8431], ["Hf", 0.8328, 0.5049, 0.6707], ["La", 0.6935, 0.803, 0.7377], ["O", 0.664, 0.4669, 0.698], ["O", 0.4697, 0.3418, 0.9019], ["Hf", 0.755, 0.6776, 0.8033], ["O", 0.2802, 0.4561, 0.848], ["N", 0.6615, 0.3303, 0.6454], ["La", 0.4706, 0.7706, 0.931], ["O", 0.9952, 0.8246, 0.9141], ["O", 0.2366, 0.8052, 0.7605], ["O", 0.8522, 0.8632, 0.6968], ["Hf", 0.9987, 0.8258, 0.6718], ["O", 0.4867, 0.6724, 0.705], ["Hf", 0.3587, 0.4257, 0.8061], ["O", 0.5099, 0.1556, 0.6957], ["O", 0.8477, 0.1758, 0.964], ["N", 0.4985, 0.9987, 0.9589], ["Hf", 0.8495, 0.0085, 0.6695]]}, "definitions": "The barrier for holes is the channel's valence edge less the insulator's, and that for electrons is the insulator's conduction edge less the channel's. By our own rule, the glass's valence edge passes over one filled level for every 20 anions, which in oxides usually puts it 0.2 to 0.7 eV under the highest, and with nitrogen can put it further. Its conduction edge passes over up to as many empty levels that are spread over fewer than ten atoms.", "run_times": ["r²SCAN and HSE06 on the channel's crystal (8 atoms): 8 s on 16 vCPUs (Intel Xeon).", "melt, quench and vibrations of the glass with PET-MAD, 6 runs (96 atoms): 1,494 to 1,946 s each on 4 vCPUs (AMD EPYC).", "r²SCAN relaxation of the glass in the DFT code, 6 runs (96 atoms): 214 to 1,687 s each on 16 vCPUs (Intel Xeon).", "levels of the glass in the DFT code, once with HSE06 and twice with dielectric-dependent PBE0, 6 runs (96 atoms): 735 to 1,010 s each on 16 vCPUs (Intel Xeon).", "melt and quench of the insulator on the channel with PET-MAD, 10 runs (270 atoms): 525 to 1,299 s each on 16 vCPUs (AMD EPYC, Intel Xeon).", "r²SCAN relaxation of the stack in the DFT code, 10 runs (366 atoms): 244 to 863 s each on 16 vCPUs (Intel Xeon)."]}